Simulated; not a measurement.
{"formula": "Hf6IrIn2", "space_group": "P-62m", "property": "Bader charges", "method": {"name": "r²SCAN, with Bader's analysis of the density", "program": "our DFT code", "known_error": "In our tests on over 100 crystals, our DFT code's and VASP's mean charges of an element differed by 0.01 e in the median, and by about 0.3 e at most, in perchlorates, where our DFT code's match a calculation with all the electrons."}, "notes": ["Sites are numbered by element in the order of the structure's list, and are given only where an element's atoms differ by 0.05 e or more.", "A Bader charge is not an oxidation state: in a salt it's usually smaller, and in an alloy it also counts how the atoms share the space.", "Our own script averages the atoms' charges, and gives any maximum of the density on a bond between two like atoms of a non-metal or metalloid to those atoms.", "Electrons between the atoms, as in an electride, count as an atom's unless the density has a maximum there.", "The values leave out spin–orbit coupling."], "values": {"mean_charges_e": {"Hf": 0.99, "Ir": -2.87, "In": -1.53}, "charges_of_unlike_sites_e": {"Hf1": 0.89, "Hf2": 1.09}, "mean_basin_volumes_Å3": {"Hf": 18.2, "Ir": 27.5, "In": 27.6}}, "structure": {"cell": {"a": 8.077, "c": 3.402}, "sites": [["Hf", "3f", 0.3886, 0, 0], ["Hf", "3g", 0.7464, 0, 0.5], ["Ir", "1a", 0, 0, 0], ["In", "2d", "1/3", "2/3", 0.5]], "relaxed_in": "r²SCAN", "starting_structure": "a calculated one from the Alexandria database"}, "ground_state": {"method": "r²SCAN", "program": "our DFT code", "energy_above_hull_meV_per_atom": 7, "magnetic_order": "none"}, "run_times": {"this_property": ["Our DFT code, r²SCAN single point with Bader charges (9 atoms, 540 k-points): 64 s on 4 vCPUs (Intel Xeon)."]}}